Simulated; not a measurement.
{"formula": "MoFe2Pt9", "space_group": "P4/mmm", "property": "relaxed structure and formation energy", "method": {"name": "r²SCAN", "program": "our DFT code", "known_error": "On magnetic metals in our tests, it missed measured formation enthalpies by 0.08 eV per atom and volumes by 2% on average. Its competing phases and elements may have used any of our builds. Put on one zero, their energies agreed within 0.13 meV per atom in nine of ten, but about one magnetic run in fifty ended in another state."}, "notes": ["A learned potential took the relaxation's first steps, and DFT finished it. No distortion of lower symmetry was looked for, except any that an order of spins or orbitals brings, so the crystal may be unstable against one.", "The values with spin–orbit coupling rest on a further run, with no atom moved and the spins started along c. All the others leave it out. In our tests on six compounds, our DFT code and VASP differed by 0.01 eV per atom on average in the coupling's effect on the formation energy.", "The hull is built from a list of measured and predicted phases of these elements, in the same method. Most of those were relaxed by a learned potential and then loosely by DFT, which in a few left the potential's cell as it was.", "In our tests the cohesive energies of 22 transition metals missed by 0.4 eV per atom on average, and a compound carries its elements' errors in proportion.", "The states at the Fermi level are averaged over about 0.1 eV.", "A label such as Pt1 counts that element's sites, in the structure's order.", "The formation energy is relative to bcc Mo, ferromagnetic bcc Fe and fcc Pt.", "Our list of phases has no other structure of this formula, so none was compared.", "r²SCAN puts the magnetic metals Cr, Fe and Co too low in energy beside many of their compounds, so one that has been made can seem unstable, most of all where that element is among its competing phases. In our tests, the formation energies of CoSb, Co₂P, Zr₂Co, HfCo₂, FeGe, FeSi and Cr₃Si lay about 0.1 to 0.2 eV per atom above measured ones, but those of Pt's alloys with Cr or Fe (CrPt₃, FePt, FePt₃ and Fe₃Pt) lay about as far below.", "r²SCAN can give a metal moments that are too large, or that the real one lacks, and can choose the wrong order."], "caution": "Some of these results are doubtful; see the notes after them.", "structure": {"cell": {"a": 3.903, "c": 11.717}, "sites": [["Mo", "1a", 0, 0, 0], ["Fe", "2g", 0, 0, 0.3401], ["Pt", "1c", 0.5, 0.5, 0], ["Pt", "2e", 0, 0.5, 0.5], ["Pt", "2h", 0.5, 0.5, 0.3336], ["Pt", "4i", 0, 0.5, 0.1662]], "relaxed_in": "r²SCAN", "before_relaxation": {"source": "a calculated one from the Alexandria database", "space_group": "P4/mmm", "cell": {"a": 3.937, "c": 11.792}, "sites": [["Mo", "1a", 0, 0, 0], ["Fe", "2g", 0, 0, 0.3388], ["Pt", "1c", 0.5, 0.5, 0], ["Pt", "2e", 0, 0.5, 0.5], ["Pt", "2h", 0.5, 0.5, 0.3339], ["Pt", "4i", 0, 0.5, 0.1667]]}}, "values": {"formation_energy_eV_per_atom": -0.28, "energy_above_hull_meV_per_atom": 25, "cohesive_energy_eV_per_atom": 5.79, "band_gap_eV": 0.0, "states_at_fermi_level_per_eV_per_atom": 0.68, "unenhanced_sommerfeld_coefficient_mJ_per_K2_per_mol_of_atoms": 1.61, "density_g_per_cm3": 18.26, "volume_Å3_per_atom": 14.88, "magnetic_order": "ferrimagnetic", "kind_of_order_is_decided_in_this_method": false, "net_moment_μB_per_formula_unit": 0.72, "formation_energy_with_spin_orbit_eV_per_atom": -0.264, "band_gap_with_spin_orbit_eV": 0.0, "states_at_fermi_level_with_spin_orbit_per_eV_per_atom": 0.69, "dimensions_of_bonding": 3, "is_polar": false, "nearest_neighbours_Å": {"Fe–Pt": 2.71, "Mo–Pt": 2.76, "Pt–Pt": 2.76}, "neighbours": {"Mo": "12 Pt at 2.76 Å [cuboctahedron]", "Fe": "12 Pt (4 at 2.71, 4 at 2.76 and 4 at 2.82 Å) [cuboctahedron]", "Pt1": "8 Pt at 2.76 Å and 4 Mo at 2.76 Å [cuboctahedron]", "Pt2": "4 Fe at 2.71 Å and 8 Pt at 2.76 Å [cuboctahedron]", "Pt3": "8 Pt (4 at 2.76 and 4 at 2.77 Å) and 4 Fe at 2.76 Å [cuboctahedron]", "Pt4": "2 Mo at 2.76 Å, 8 Pt (6 at 2.76 and 2 at 2.77 Å) and 2 Fe at 2.82 Å [cuboctahedron]"}, "shortest_distances_of_other_pairs_Å": {"Fe–Fe": 3.75, "Mo–Mo": 3.9, "Mo–Fe": 3.98}, "lowest_mixture_of_other_formulas": [{"formula": "FePt3", "space_group": "Pm-3m", "share_of_atoms": 0.667, "formation_energy_eV_per_atom": -0.297, "structure_is_from": "the Materials Project"}, {"formula": "MoPt4", "space_group": "I4/m", "share_of_atoms": 0.208, "formation_energy_eV_per_atom": -0.279, "structure_is_by_analogy": true}, {"formula": "MoPt2", "space_group": "Immm", "share_of_atoms": 0.125, "formation_energy_eV_per_atom": -0.387, "structure_is_from": "the Materials Project"}], "energy_above_that_mixture_meV_per_atom": 25}, "notes_on_the_results": {"notes": ["The magnetic order is undecided, since the lowest states are too close to rank with confidence."]}, "run_times": {"relaxation_and_ground_state": ["The learned potential PET-OMat, first guess at the structure, which DFT may not use (12 atoms): 8 s on 4 vCPUs (Intel Xeon).", "Our DFT code, r²SCAN single point, 5 runs (12 atoms): from 23 s (50 k-points, spin-polarised) to 93 s (256 k-points, spin-polarised, light settings) on 4 vCPUs (Intel Xeon), summing to 3.9 min.", "Our DFT code, r²SCAN single point, 13 runs (spin-polarised): from 10 s (24 atoms, 128 k-points, light settings) to 1.9 min (24 atoms, 300 k-points) on 16 vCPUs, summing to 10 min.", "Our DFT code, r²SCAN relaxation, 3 runs (spin-polarised): from 23 s (12 atoms, 200 k-points, 4 steps) to 45 s (24 atoms, 120 k-points, 5 steps) on 16 vCPUs, summing to 1.8 min.", "Our DFT code, r²SCAN single point (24 atoms, 128 k-points, spin-polarised, light settings): 42 s on 16 vCPUs (AMD EPYC).", "Our DFT code, r²SCAN single point with band energies (24 atoms, 300 k-points, bands at 120 k-points, spin-polarised): 3.3 min on 16 vCPUs (Intel Xeon).", "Our DFT code, r²SCAN single point with density of states (24 atoms, 48 k-points, 384-point k-mesh for the density of states, spin-polarised): 31 s on 16 vCPUs (AMD EPYC).", "Our DFT code, r²SCAN+SOC single point with density of states (24 atoms, 48 k-points, 384-point k-mesh for the density of states): 4.5 min on 16 vCPUs (AMD EPYC).", "Together these used 5.8 vCPU-hours."]}}